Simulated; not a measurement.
{"formula": "Mg2HgZn2Se5", "space_group": "I-4m2", "property": "shifts of the vibrations at Γ with pressure", "method": {"name": "harmonic modes at Γ, from force constants by displacements in r²SCAN+rVV10, in cells with 2% less and more volume, with the shape and atoms relaxed", "program": "The DFT code, with our own scripts for the modes and their slopes", "known_error": "In our tests on 14 insulators without moments, half of 62 measured slopes, all under 10 cm⁻¹ per GPa, were met within 0.4, and nine in ten within 1.1."}, "notes": ["A Grüneisen parameter is −d ln ν/d ln V, and a slope is that times the frequency over the bulk modulus, both at zero pressure and 0 K.", "Under 50 cm⁻¹ neither a Grüneisen parameter nor a slope counts as a value, since a small error in the forces can change them much.", "In our tests, two codes' Grüneisen parameters differed by up to 0.15 for lines above 170 cm⁻¹, and mostly by up to 0.4 for those from 90 to 150, and none under 90 was compared. For a line near 90 cm⁻¹ that pressure softens fast, they were −5.9 and −4.4.", "Polar modes are taken at their transverse frequencies.", "The values leave out spin–orbit coupling.", "The remaining notes are on the crystal's structure and ground state.", "The gap in r²SCAN+rVV10 is typically 20 to 30% too narrow, by our tests."], "values": {"highest_mode_slope_cm-1_per_GPa": 6.5, "highest_mode_gruneisen_parameter": 1.1, "least_gruneisen_parameter_of_modes_from_50_cm-1": -1.8, "modes": [{"frequency_cm-1": 24, "symmetry": "E", "allowed_in": "Raman and infrared", "gruneisen_parameter": null, "slope_cm-1_per_GPa": null, "kinetic_energy_and_motion": "Hg 55%, Se 28%"}, {"frequency_cm-1": 47, "symmetry": "E", "allowed_in": "Raman and infrared", "gruneisen_parameter": null, "slope_cm-1_per_GPa": null, "kinetic_energy_and_motion": "Se 50%, Zn 42%"}, {"frequency_cm-1": 59, "symmetry": "E", "allowed_in": "Raman and infrared", "gruneisen_parameter": -1.2, "slope_cm-1_per_GPa": -1.3, "kinetic_energy_and_motion": "Se 63%, Zn 23%"}, {"frequency_cm-1": 75, "symmetry": "E", "allowed_in": "Raman and infrared", "gruneisen_parameter": -1.8, "slope_cm-1_per_GPa": -2.3, "kinetic_energy_and_motion": "Se 69%, Mg 21%"}, {"frequency_cm-1": 80, "symmetry": "B2", "allowed_in": "Raman and infrared", "gruneisen_parameter": 1.4, "slope_cm-1_per_GPa": 1.9, "kinetic_energy_and_motion": "Se 48%, Hg 43%"}, {"frequency_cm-1": 89, "symmetry": "A1", "allowed_in": "Raman", "gruneisen_parameter": 1.3, "slope_cm-1_per_GPa": 2.1, "kinetic_energy_and_motion": "Se 60%, Zn 37%"}, {"frequency_cm-1": 139, "symmetry": "B2", "allowed_in": "Raman and infrared", "gruneisen_parameter": 1.3, "slope_cm-1_per_GPa": 3.0, "kinetic_energy_and_motion": "Se 52%, Zn 24%, Hg 20%"}, {"frequency_cm-1": 154, "symmetry": "E", "allowed_in": "Raman and infrared", "gruneisen_parameter": 1.5, "slope_cm-1_per_GPa": 4.0, "kinetic_energy_and_motion": "Se 81%"}, {"frequency_cm-1": 174, "symmetry": "A1", "allowed_in": "Raman", "gruneisen_parameter": 1.34, "slope_cm-1_per_GPa": 4.0, "kinetic_energy_and_motion": "Se 90%"}, {"frequency_cm-1": 184, "symmetry": "B2", "allowed_in": "Raman and infrared", "gruneisen_parameter": 1.41, "slope_cm-1_per_GPa": 4.5, "kinetic_energy_and_motion": "Se 87%"}, {"frequency_cm-1": 195, "symmetry": "E", "allowed_in": "Raman and infrared", "gruneisen_parameter": 2.13, "slope_cm-1_per_GPa": 7.2, "kinetic_energy_and_motion": "Se 56%, Zn 44%; stretches Zn–Se"}, {"frequency_cm-1": 204, "symmetry": "B2", "allowed_in": "Raman and infrared", "gruneisen_parameter": 1.34, "slope_cm-1_per_GPa": 4.8, "kinetic_energy_and_motion": "Zn 56%, Se 43%; stretches Zn–Se"}, {"frequency_cm-1": 206, "symmetry": "E", "allowed_in": "Raman and infrared", "gruneisen_parameter": 2.05, "slope_cm-1_per_GPa": 7.3, "kinetic_energy_and_motion": "Se 53%, Zn 46%; stretches Zn–Se"}, {"frequency_cm-1": 221, "symmetry": "A1", "allowed_in": "Raman", "gruneisen_parameter": 1.12, "slope_cm-1_per_GPa": 4.3, "kinetic_energy_and_motion": "Zn 58%, Se 41%; stretches Zn–Se"}, {"frequency_cm-1": 274, "symmetry": "E", "allowed_in": "Raman and infrared", "gruneisen_parameter": 1.81, "slope_cm-1_per_GPa": 8.6, "kinetic_energy_and_motion": "Mg 76%, Se 24%; stretches Mg–Se"}, {"frequency_cm-1": 282, "symmetry": "E", "allowed_in": "Raman and infrared", "gruneisen_parameter": 1.66, "slope_cm-1_per_GPa": 8.2, "kinetic_energy_and_motion": "Mg 75%, Se 25%; stretches Mg–Se"}, {"frequency_cm-1": 317, "symmetry": "B2", "allowed_in": "Raman and infrared", "gruneisen_parameter": 1.31, "slope_cm-1_per_GPa": 7.2, "kinetic_energy_and_motion": "Mg 79%, Se 19%; stretches Mg–Se"}, {"frequency_cm-1": 338, "symmetry": "A1", "allowed_in": "Raman", "gruneisen_parameter": 1.1, "slope_cm-1_per_GPa": 6.5, "kinetic_energy_and_motion": "Mg 91%; stretches Mg–Se"}], "bulk_modulus_GPa": 58, "percent_change_of_axes_for_1_percent_of_volume": {"a": 0.35, "c": 0.3}}, "structure": {"cell": {"a": 4.123, "c": 29.506}, "sites": [["Mg", "4e", 0, 0, 0.1987], ["Hg", "2a", 0, 0, 0], ["Zn", "4e", 0, 0, 0.3985], ["Se", "2c", 0, 0.5, 0.25], ["Se", "4f", 0, 0.5, 0.0562], ["Se", "4f", 0, 0.5, 0.6475]], "relaxed_in": "r²SCAN+rVV10", "starting_structure": "a calculated one, made by putting other elements into a structure from the Materials Project or the Crystallography Open Database and relaxing it with the learned potential PET-OMat"}, "ground_state": {"method": "r²SCAN+rVV10", "program": "dft", "energy_above_hull_meV_per_atom": 29, "magnetic_order": "none"}, "notes_on_the_results": {"notes": ["A separate calculation of its harmonic spectrum, by frozen waves, found no imaginary mode at its own wavevectors."]}, "run_times": {"this_property": ["r²SCAN+rVV10 relaxation in a fixed cell, 5 runs (10 atoms, 243 k-points): from 14 s (2 steps) to 20 s (3 steps) on 16 vCPUs (AMD EPYC), summing to 84 s.", "r²SCAN+rVV10 finite-difference Γ-point phonons with their ground state, 4 runs (10 atoms): from 1.8 min (128 k-points) to 4.4 min (400 k-points) on 16 vCPUs (AMD EPYC), summing to 15 min.", "Together these used 4.3 vCPU-hours."]}}